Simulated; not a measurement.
{"material": "HfO2 with Ga on 9.38% of the cation sites and V on 9.38% of the cation sites, stress-free", "wanted": "its permittivity, stiffness and piezoelectric constants", "series": ["Fluorite oxides with 3 Ga on cation sites and 3 V on cation sites, in a cell of 32 formula units, stress-free: the host changes", "HfO2 with 3 X on cation sites and 3 V on cation sites, in a cell of 32 formula units, stress-free: the element X changes", "HfO2 with n Ga on cation sites and n V on cation sites, in a cell of 32 formula units, stress-free: the number n changes"], "method": "Plane-wave PAW DFT in our DFT code, at 0 K, in a neutral periodic cell of 32 formula units, Hf26Ga3V3O64, with a smooth cutoff centred at 570 eV (510 in HSE06). Structures were searched with the learned potential PET-MAD, and relaxed on the forces of r²SCAN+rVV10. The cations are in one fixed quasi-random arrangement. The search for the tetragonal phase leans against forms in which Hf and Zr lose their eighth bond, so such a form can lie lower. The cell's edges are relaxed and its angles held, but for the monoclinic one. Values in r²SCAN, PBEsol, LDA and HSE06 are each relaxed again in that functional, on its own lattice. Gaps are between the last filled and the first empty level on four k-points that include Γ, after a search for lower electronic states. Optical permittivities and Born charges are by perturbation theory, on k-points that our DFT code refines. The ions' harmonic response, the stiffness and the Berry phases are by finite differences on the k-point (¼, ¼, ¼), and in HSE06 on those four points.", "definitions": "Permittivities are relative and at fixed strain, stiffnesses are at fixed field, and piezoelectric constants are the proper ones. All are those of one domain, with no part from moving walls, hopping defects or a change of phase. Axes 1, 2 and 3 are x, y and z, which lie along or near each cell's a, b and c. In the polar phase a is the long axis, and c points along the polarisation as counted from the fluorite structure. The tetragonal phase has a cell like the fluorite's, and its fourfold axis is that of its largest shift, which is usually a. d33f is along c, with the plane across it clamped. A mean is a third of the trace. The effective polar frequency is that at which one vibration with all the Born charges' strength would give the ions' part of the permittivity. The shifts are means along axis 3, for a field or a strain along it, and linearity is tested only there. Coordinations are Hoppe's effective ones.", "known_errors": ["Mean errors of r²SCAN+rVV10 against measurements at room temperature, with marks that were set beforehand: monoclinic and polar fluorites' static permittivity, 17% on 4 values (mark 25%); bulk yttria-stabilised zirconia's static permittivity, 21% on 4 values (mark 20%) and 44% on 1 change with doping, which misses; doped tetragonal and cubic films' static permittivity, 41% on 6 values (mark 25%), which misses; yttria-stabilised zirconia's optical permittivity, 9% on 1 value (mark 10%).", "For HfO2 and its alloys alone, the sizes were off by these amounts: static permittivity −31 to +145% (8 values).", "For ZrO2 and its alloys alone, the sizes were off by these amounts: static permittivity −11 to +27% (6 values); optical permittivity +9% (1 value).", "Laboratories differ by up to about half on these permittivities. Stiffnesses, piezoelectric constants, strained films and uncompensated vacancies weren't checked against measurements.", "Against denser k-meshes, in one or two doped cells, the semilocal permittivities, stiffnesses and e33 moved by 0.2% at most, and the shears' e by under 2%, but the one k-point splits tetragonal HfO2's two equal principal values by up to 6%.", "In 16 polar cells VASP, along our DFT code's patterns of shifts, differed on average by 2.9% in the ions' part of ε33, 3.7% in e33 and 0.6% in C33.", "In 3 doped hafnias, the standard deviation between two or three quasi-random arrangements was 0 to 2% in the monoclinic phase's mean static permittivity, 1 to 5% in the polar one's, 18 to 39% in the tetragonal one's and 7 to 43% in e33.", "In 5 doped zirconias, the standard deviation between two or three quasi-random arrangements was 0 to 1% in the monoclinic phase's mean static permittivity, 1 to 10% in the polar one's, 2 to 7% in the tetragonal one's and 3 to 32% in e33."], "doubts": ["Some of these results are doubtful; see the notes after them."], "phases": {"polar orthorhombic (Pca2₁)": {"mean_static_permittivity": {"r²SCAN+rVV10": 30.0, "r²SCAN": 38.0, "PBEsol": 31.3, "LDA": 30.9}, "static_permittivity_11_22_33": {"r²SCAN+rVV10": [28.3, 29.1, 32.7], "r²SCAN": [34.9, 34.0, 45.1], "PBEsol": [29.3, 31.2, 33.3], "LDA": [27.3, 32.2, 33.3]}, "mean_optical_permittivity": {"r²SCAN+rVV10": 5.02, "r²SCAN": 4.95, "PBEsol": 5.49, "LDA": 5.6}, "e33_C_per_m2": {"r²SCAN+rVV10": -1.51, "r²SCAN": -2.71, "PBEsol": -1.43, "LDA": -1.75}, "e31_C_per_m2": {"r²SCAN+rVV10": -3.37, "r²SCAN": -6.97, "PBEsol": -3.07, "LDA": -1.81}, "e32_C_per_m2": {"r²SCAN+rVV10": -1.99, "r²SCAN": -2.81, "PBEsol": -1.92, "LDA": -1.98}, "e15_C_per_m2": {"r²SCAN+rVV10": -0.67, "r²SCAN": -2.05, "PBEsol": -0.62, "LDA": -0.14}, "e24_C_per_m2": {"r²SCAN+rVV10": 0.62, "r²SCAN": 0.31, "PBEsol": 0.64, "LDA": 0.82}, "d33_pm_per_V": {"r²SCAN+rVV10": -1.0, "r²SCAN": -23.2, "PBEsol": -1.0, "LDA": -3.8}, "d31_pm_per_V": {"r²SCAN+rVV10": -14.0, "r²SCAN": -312.6, "PBEsol": -13.0, "LDA": -2.2}, "d32_pm_per_V": {"r²SCAN+rVV10": -1.6, "r²SCAN": 47.6, "PBEsol": -2.1, "LDA": -3.9}, "d15_pm_per_V": {"r²SCAN+rVV10": -13.5, "r²SCAN": -472.6, "PBEsol": -14.7, "LDA": -2.2}, "d24_pm_per_V": {"r²SCAN+rVV10": 7.7, "r²SCAN": -11.9, "PBEsol": 7.7, "LDA": 9.1}, "d33f_pm_per_V": {"r²SCAN+rVV10": -4.07, "r²SCAN": -10.09, "PBEsol": -4.16, "LDA": -5.32}, "C11_C22_C33_GPa": {"r²SCAN+rVV10": [237, 360, 368], "r²SCAN": [79, 342, 344], "PBEsol": [236, 340, 347], "LDA": [322, 376, 373]}, "C23_C13_C12_GPa": {"r²SCAN+rVV10": [131, 69, 97], "r²SCAN": [119, 17, 58], "PBEsol": [124, 71, 95], "LDA": [134, 106, 141]}, "C44_C55_C66_GPa": {"r²SCAN+rVV10": [77, 46, 88], "r²SCAN": [77, 18, 77], "PBEsol": [69, 40, 79], "LDA": [75, 45, 94]}, "Hill_bulk_and_shear_moduli_GPa": {"r²SCAN+rVV10": [164, 80], "r²SCAN": [80, 47], "PBEsol": [159, 72], "LDA": [202, 81]}, "gap_eV": {"r²SCAN+rVV10": 2.04, "r²SCAN": 2.19, "PBEsol": 1.83, "LDA": 1.68}, "lattice_constants_A": {"r²SCAN+rVV10": [5.269, 4.968, 5.019], "r²SCAN": [5.319, 4.978, 5.035], "PBEsol": [5.264, 4.97, 5.019], "LDA": [5.19, 4.929, 4.965]}, "no_value": {"HSE06": "It relaxed to a structure nearer to the Pbcn phase. It ended 0.13 Å rms from the pure Pbcn phase, with 0 atoms over 0.7 Å from its sites, and 0% of the way to the monoclinic phase."}, "what_explains_them_in_r²SCAN+rVV10": {"volume_per_cation_site_A3": 32.85, "density_g_per_cm3": 9.521, "by_element": {"Ga": {"coordination": 4.8, "bond_A": 1.964, "bader_charge_e": 2.01, "mean_born_charge_e": 3.5, "shift_against_O_pm_per_MV_per_cm": 0.52, "shift_against_O_pm_per_percent_of_strain": -1.24}, "Hf": {"coordination": 6.4, "bond_A": 2.112, "bader_charge_e": 2.73, "mean_born_charge_e": 5.27, "shift_against_O_pm_per_MV_per_cm": 1.1, "shift_against_O_pm_per_percent_of_strain": -0.97}, "V": {"coordination": 4.5, "bond_A": 1.81, "bader_charge_e": 2.36, "mean_born_charge_e": 5.48, "shift_against_O_pm_per_MV_per_cm": 1.45, "shift_against_O_pm_per_percent_of_strain": -1.4}, "O": {"coordination": 3.0, "bond_A": 2.053, "bader_charge_e": -1.31, "mean_born_charge_e": -2.56}}, "largest_shear_stress_that_the_held_shape_leaves_GPa": 1.1, "anions'_mean_polar_shift_A": 0.195, "effective_polar_frequency_per_cm": 259, "ions'_part_of_the_permittivity_33": {"linear": 27.7, "between fields of ±1 MV/cm": 27.9}, "with_the_ions_clamped": {"e33_C_per_m2": 0.51, "C33_GPa": 457}, "ions'_part_of_e33_C_per_m2": {"linear": -2.02, "between strains of ±0.5%": -2.03}}}, "tetragonal (P4₂/nmc)": {"mean_static_permittivity": {"r²SCAN+rVV10": 28.2, "r²SCAN": 27.5, "PBEsol": 28.9, "LDA": 30.4, "HSE06": 25.9}, "static_permittivity's_principal_values": {"r²SCAN+rVV10": [17.7, 28.8, 38.1], "r²SCAN": [17.6, 27.6, 37.2], "PBEsol": [18.6, 28.7, 39.3], "LDA": [18.8, 30.3, 42.0], "HSE06": [17.3, 26.1, 34.3]}, "mean_optical_permittivity": {"r²SCAN+rVV10": 4.89, "r²SCAN": 4.84, "PBEsol": 5.32, "LDA": 5.39, "HSE06": 4.48}, "Hill_bulk_and_shear_moduli_GPa": {"r²SCAN+rVV10": [143, 56]}, "gap_eV": {"r²SCAN+rVV10": 2.45, "r²SCAN": 2.41, "PBEsol": 2.11, "LDA": 2.16, "HSE06": 3.76}, "lattice_constants_A": {"r²SCAN+rVV10": [5.252, 5.004, 5.031], "r²SCAN": [5.287, 5.014, 5.05], "PBEsol": [5.252, 5.007, 5.035], "LDA": [5.176, 4.968, 4.984], "HSE06": [5.291, 5.017, 5.053]}, "share_of_Hf_and_Zr_with_eight_bonds_of_those_that_vacancies_allow": {"r²SCAN+rVV10": 0.35, "r²SCAN": 0.23, "PBEsol": 0.27, "LDA": 0.38, "HSE06": 0.23}, "what_explains_them_in_r²SCAN+rVV10": {"volume_per_cation_site_A3": 33.05, "density_g_per_cm3": 9.461, "by_element": {"Ga": {"coordination": 4.0, "bond_A": 1.875, "bader_charge_e": 2.0, "mean_born_charge_e": 3.31, "shift_against_O_pm_per_MV_per_cm": 1.25}, "Hf": {"coordination": 6.3, "bond_A": 2.113, "bader_charge_e": 2.73, "mean_born_charge_e": 5.26, "shift_against_O_pm_per_MV_per_cm": 1.38}, "V": {"coordination": 4.6, "bond_A": 1.798, "bader_charge_e": 2.36, "mean_born_charge_e": 5.35, "shift_against_O_pm_per_MV_per_cm": 0.9}, "O": {"coordination": 2.8, "bond_A": 2.039, "bader_charge_e": -1.31, "mean_born_charge_e": -2.54}}, "largest_shear_stress_that_the_held_shape_leaves_GPa": 0.6, "anions'_mean_tetragonal_shift_along_a_b_c_A": [0.39, 0.06, 0.02], "effective_polar_frequency_per_cm": 265, "ions'_part_of_the_permittivity_33": {"linear": 31.6, "between fields of ±1 MV/cm": 31.9}}}, "monoclinic (P2₁/c)": {"mean_static_permittivity": {"r²SCAN+rVV10": 20.7, "r²SCAN": 20.9, "PBEsol": 21.7, "LDA": 21.2, "HSE06": 20.3}, "static_permittivity's_principal_values": {"r²SCAN+rVV10": [15.9, 21.7, 24.3], "r²SCAN": [16.2, 22.0, 24.6], "PBEsol": [16.8, 23.0, 25.4], "LDA": [16.2, 22.6, 24.7], "HSE06": [15.8, 21.2, 24.0]}, "mean_optical_permittivity": {"r²SCAN+rVV10": 4.85, "r²SCAN": 4.81, "PBEsol": 5.29, "LDA": 5.36, "HSE06": 4.43}, "Hill_bulk_and_shear_moduli_GPa": {"r²SCAN+rVV10": [202, 85]}, "gap_eV": {"r²SCAN+rVV10": 2.22, "r²SCAN": 2.25, "PBEsol": 1.92, "LDA": 1.87, "HSE06": 3.62}, "lattice_constants_A": {"r²SCAN+rVV10": [5.323, 5.065, 5.063], "r²SCAN": [5.342, 5.08, 5.075], "PBEsol": [5.312, 5.065, 5.08], "LDA": [5.251, 5.016, 5.044], "HSE06": [5.345, 5.088, 5.078]}, "what_explains_them_in_r²SCAN+rVV10": {"angles_deg": [90.0, 90.0, 98.0], "volume_per_cation_site_A3": 33.79, "density_g_per_cm3": 9.254, "by_element": {"Ga": {"coordination": 5.0, "bond_A": 1.95, "bader_charge_e": 2.01, "mean_born_charge_e": 3.44, "shift_against_O_pm_per_MV_per_cm": 0.75}, "Hf": {"coordination": 6.4, "bond_A": 2.11, "bader_charge_e": 2.72, "mean_born_charge_e": 5.23, "shift_against_O_pm_per_MV_per_cm": 0.62}, "V": {"coordination": 4.4, "bond_A": 1.808, "bader_charge_e": 2.36, "mean_born_charge_e": 5.42, "shift_against_O_pm_per_MV_per_cm": 0.65}, "O": {"coordination": 3.0, "bond_A": 2.049, "bader_charge_e": -1.31, "mean_born_charge_e": -2.54}}, "largest_shear_stress_that_the_held_shape_leaves_GPa": 1.5, "effective_polar_frequency_per_cm": 322, "ions'_part_of_the_permittivity_33": {"linear": 16.8, "between fields of ±1 MV/cm": 16.8}}}}, "changes": {"from": "HfO2, stress-free", "the polar phase's mean static permittivity": {"r²SCAN+rVV10": 9.1, "r²SCAN": 16.4, "PBEsol": 9.0, "LDA": 9.8, "methods_agree_on_the_sign": "yes"}, "the polar phase's e33, in C/m²": {"r²SCAN+rVV10": -0.11, "r²SCAN": -1.44, "PBEsol": -0.09, "LDA": -0.28, "methods_agree_on_the_sign": "yes"}, "the polar phase's d33 with its plane clamped, in pm/V": {"r²SCAN+rVV10": -0.65, "r²SCAN": -6.99, "PBEsol": -0.74, "LDA": -1.68, "methods_agree_on_the_sign": "yes"}, "the tetragonal phase's mean static permittivity": {"r²SCAN+rVV10": -51.4, "r²SCAN": -94.6, "PBEsol": -56.5, "LDA": -25.8, "HSE06": -55.4, "methods_agree_on_the_sign": "yes"}, "the monoclinic phase's mean static permittivity": {"r²SCAN+rVV10": 3.4, "r²SCAN": 3.3, "PBEsol": 3.5, "LDA": 3.7, "HSE06": 3.3, "methods_agree_on_the_sign": "yes"}}, "r²SCAN+rVV10_structure_of_the_polar_phase": {"cell_A": [[10.537, 0.0, 0.0], [0.0, 9.937, 0.0], [0.0, 0.0, 10.038]], "fractional_positions": {"Ga": "0.9775 0.0011 0.9996; 0.5056 0.7410 0.7271; 0.4841 0.5002 0.4885", "Hf": "0.9846 0.9978 0.5034; 0.0074 0.7602 0.7527; 0.0128 0.7618 0.2505; 0.9769 0.4883 0.0057; 0.9928 0.4993 0.5015; 0.0123 0.2479 0.7540; 0.0192 0.2564 0.2569; 0.7622 0.9862 0.7501; 0.7690 0.9935 0.2437; 0.7299 0.7499 0.9997; 0.7309 0.7583 0.4982; 0.7619 0.4881 0.2620; 0.7311 0.2620 0.0020; 0.7399 0.2715 0.5109; 0.4807 0.9711 0.9848; 0.4890 0.9933 0.5073; 0.5156 0.7596 0.2508; 0.4740 0.4888 0.0064; 0.5135 0.2557 0.7491; 0.2631 0.9912 0.7537; 0.2611 0.0004 0.2424; 0.2297 0.7537 0.0092; 0.2338 0.7664 0.4984; 0.2683 0.4880 0.2608; 0.2268 0.2553 0.0022; 0.2472 0.2699 0.5135", "V": "0.7850 0.4984 0.7425; 0.5286 0.2314 0.2305; 0.2853 0.5134 0.7416", "O": "0.8450 0.8354 0.8611; 0.8873 0.8572 0.6202; 0.8624 0.8576 0.3714; 0.8909 0.8653 0.1167; 0.9406 0.5816 0.8194; 0.8191 0.5945 0.5892; 0.9280 0.5942 0.3324; 0.8136 0.5902 0.0821; 0.8400 0.3660 0.8703; 0.9052 0.3653 0.6262; 0.8709 0.3549 0.3793; 0.8833 0.3521 0.1291; 0.9279 0.0840 0.8334; 0.8257 0.1022 0.5872; 0.9249 0.0951 0.3306; 0.8142 0.0969 0.0761; 0.5941 0.8477 0.8592; 0.6388 0.9002 0.6139; 0.6130 0.9061 0.3668; 0.6368 0.8945 0.1127; 0.6967 0.6018 0.8334; 0.5684 0.6541 0.5718; 0.6833 0.6669 0.3198; 0.5655 0.6514 0.0774; 0.5793 0.3569 0.9053; 0.6733 0.3820 0.6734; 0.6302 0.4177 0.4123; 0.6303 0.3844 0.1456; 0.6711 0.1338 0.8433; 0.5775 0.1638 0.5731; 0.6753 0.1767 0.3142; 0.5598 0.1464 0.0888; 0.3432 0.8592 0.8819; 0.3900 0.8547 0.6303; 0.3628 0.8779 0.3771; 0.3880 0.8512 0.1250; 0.4349 0.5950 0.8211; 0.3156 0.6004 0.5913; 0.4267 0.6055 0.3355; 0.3141 0.5865 0.0829; 0.3340 0.3786 0.8718; 0.4109 0.3795 0.6292; 0.3669 0.3697 0.3890; 0.3905 0.3428 0.1350; 0.4292 0.0910 0.8247; 0.3299 0.0995 0.5810; 0.4387 0.1173 0.3174; 0.3204 0.0852 0.0664; 0.0962 0.8814 0.8906; 0.1358 0.8954 0.6317; 0.1107 0.8959 0.3814; 0.1462 0.8770 0.1410; 0.1885 0.6300 0.8215; 0.0701 0.6645 0.5760; 0.1783 0.6560 0.3317; 0.0638 0.6522 0.0759; 0.0815 0.3597 0.9010; 0.1636 0.4000 0.6559; 0.1193 0.3937 0.3911; 0.1357 0.3883 0.1379; 0.1792 0.1517 0.8274; 0.0771 0.1620 0.5760; 0.1876 0.1623 0.3331; 0.0725 0.1365 0.0904"}}, "notes_on_the_results": {"doubts": ["The polar phase's softest strain has a modulus of 40 GPa in r²SCAN+rVV10, 6 GPa in r²SCAN, 33 GPa in PBEsol and 38 GPa in LDA, so the constants d that involve it are uncertain.", "The methods disagree widely on the polar phase's e33, in C/m²: from -2.71 to -1.43.", "In every method the tetragonal cell has distorted with the cell's own period, and only 23 to 38% of the Hf and Zr that could have eight bonds keep them. That can halve its permittivity."]}, "run_times": ["one phase's search with PET-MAD, and its r²SCAN+rVV10 relaxations in our DFT code, 6 runs (96 atoms): 151 to 1,179 s each on 8 vCPUs (AMD EPYC, Intel Xeon).", "r²SCAN+rVV10 relaxations and responses to fields and strains, for 3 phases, in our DFT code (96 atoms): 6,910 s on 16 vCPUs (AMD EPYC 9755).", "the phases relaxed again in r²SCAN, in our DFT code, with steps from PET-MAD (96 atoms): 220 s on 8 vCPUs (AMD EPYC).", "r²SCAN relaxations and responses to fields and strains, for 3 phases, in our DFT code (96 atoms): 1,794 s on 16 vCPUs (AMD EPYC).", "the phases relaxed again in PBEsol, in our DFT code, with steps from PET-MAD (96 atoms): 207 s on 8 vCPUs (Intel Xeon).", "PBEsol relaxations and responses to fields and strains, for 3 phases, in our DFT code (96 atoms): 1,974 s on 16 vCPUs (AMD EPYC).", "the phases relaxed again in LDA, in our DFT code, with steps from PET-MAD (96 atoms): 220 s on 8 vCPUs (AMD EPYC).", "LDA relaxations and responses to fields and strains, for 3 phases, in our DFT code (96 atoms): 5,080 s on 16 vCPUs (Intel Xeon).", "HSE06 relaxations and responses to fields and strains, for 3 phases, in our DFT code (96 atoms): 670 s on one H100."]}